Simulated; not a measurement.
{"formula": "Ni3RhAl4", "space_group": "P4/mmm", "property": "optical response and colour of a metal", "method": {"name": "r²SCAN", "program": "dft", "known_error": "In our tests on 21 metals, its reflectance near 633 nm missed the measured one by 4 percentage points in the median, but by 19 to 28 in copper, TiN and AuAl₂, and in an earlier test by 38 in VN."}, "notes": ["The spectrum is that of independent particles, without local fields or spin–orbit coupling. The free electrons' damping isn't calculated, but taken as 0.1 eV. The transitions between bands are smeared by 0.1 eV, and their lifetimes, which would smooth peaks and dips, are left out.", "A reflectance is a flat surface's at normal incidence, and the colour is that of its mirror reflection in daylight. They and ε are means over polarisations. The film is free-standing and has that mean ε, and the sunlight is AM1.5G. The sphere is far smaller than the wavelength, and a value for a range is a mean over photon energy. The dip is the lowest clear local minimum from 390 to 750 nm, and its place is only rough.", "The lowest plasmon is taken as the first energy at which ε₁ rises through zero with an ε₂ under 2, or under 5 if that zero is sharp. The strongest peak of energy loss can lie far higher. Over 8 eV ε₁ often grazes zero, so the plasmon can be many eV wide, and another zero could have counted. Its energy hasn't been tested against measurement."], "structure": {"cell": {"a": 2.901, "c": 11.532}, "sites": [["Ni", "1a", 0, 0, 0], ["Ni", "2g", 0, 0, 0.2456], ["Rh", "1b", 0, 0, 0.5], ["Al", "2h", 0.5, 0.5, 0.1223], ["Al", "2h", 0.5, 0.5, 0.3668]], "relaxed_in": "r²SCAN", "starting_structure": "a calculated one from the Alexandria database"}, "values": {"unscreened_plasma_energy_of_free_electrons_eV": 5.63, "least_unscreened_plasma_energy_over_polarisations_eV": 4.89, "polarisation_of_plasmon_and_onset": "across c", "lowest_plasmon_eV": 18.95, "interband_onset_eV": null, "reflectance_percent": {"450 nm": 41, "550 nm": 38, "633 nm": 44, "650 nm": 47}, "permittivity_at_633_nm": {"ε1": -1.7, "ε2": 7.9}, "dip_in_reflectance": {"wavelength_nm": 560, "reflectance_percent": 38}, "interband_ε2": {"0.5 eV": 59, "0.75 eV": 26, "1 eV": 18, "1.25 eV": 18, "1.5 eV": 9.3, "2 eV": 7.6, "3 eV": 11, "5 eV": 8.1}, "plasmonic_quality_−ε1/ε2_at_633_nm": 0.22, "colour_CIELAB": {"L*": 69, "a*": 4, "b*": -1, "C*": 4}, "sunlight_absorbed_by_an_opaque_piece_percent": 39, "daylight_through_a_10_nm_film_percent": 43, "width_of_hyperbolic_range_eV": 0.0, "absorption_of_a_small_sphere_in_water_um2_per_um3": {"400 to 700 nm": 22, "700 to 1350 nm": 7.2}, "mean_interband_ε2_from_800_to_2500_nm": 22}, "ground_state": {"method": "r²SCAN", "program": "dft", "energy_above_hull_meV_per_atom": 12, "magnetic_order": "none"}, "notes_on_the_results": {"notes": ["The DFT code found the electrons' ground state again for the spectrum, with its own PAW datasets, at the structure that an earlier build had relaxed. The spectrum's ε₁ includes, at each photon energy, the part from the empty bands above those that are summed, and from the atoms' cores where their datasets allow that.", "The free electrons' plasma energy is 5.63 eV (6.0 across c and 4.9 along c). The plasmon is given for light polarised across c, where the crystal conducts best. That polarisation's ε₁ first rises through zero at 2.04 eV, but with an ε₂ of 8.5 that is too damped to count as a plasmon. The lowest zero that is sharp, or has little loss, is the plasmon at 18.95 eV.", "Up to 8 eV, the mean ε₂ of the transitions between bands has local peaks of 11 at 2.6 eV and 9.5 at 5.2 eV. For light polarised across c, the ε₂ of the transitions between bands is already over 1 at 0.3 eV, the lowest energy that is looked at, so no onset is given. A clear window, in which it stays under 1 just above the plasmon, is looked for only where the plasmon lies under 5 eV.", "At 633 nm, depending on the polarisation, it reflects 43% across c and 47% along c, a contrast of 4 points.", "Between 0.5 and 5 eV, a small sphere of it in water absorbs with its most prominent peak at 1.92 eV, where its cross-section for each volume is 26 μm² per μm³ and ε is −3.5 + 7.0i for the polarisation that absorbs most. By 5 eV that cross-section has risen further, to 43. The sphere's plasmon needs ε₁ near −3.5 and a small ε₂.", "From 5.23 eV to 5.79 eV, ε₁ is negative for one polarisation and positive for another, and that is the widest of several such stretches. But to count as hyperbolic it has to be larger in size than ε₂ in both, and no such range is 0.05 eV wide. Within that stretch it comes nearest at 5.28 eV, where ε is 2.2 + 7.7i across c and −0.76 + 10i along c."]}, "run_times": {"this_property": ["r²SCAN single point with independent-particle optics (8 atoms, 676 k-points, 53 empty bands, k·p interpolation between 338 of the k-points): 57 s on 16 vCPUs (Intel Xeon)."]}}